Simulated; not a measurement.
{"formula": "Co", "space_group": "P6_3/mmc", "property": "surface energy and work function", "of": {"face": "(1 0 -1 1)", "termination": "Co, with Co at 0.32 Å beneath it as cut"}, "method": {"name": "r²SCAN on a slab", "program": "dft", "known_error": "In our r²SCAN tests on four faces of Fe and Ni, work functions were 0.25 to 1.0 eV too low, and Fe's mean surface energy matched measurement; other magnets' are untested."}, "notes": ["The slab was started in the crystal's magnetic order, and no other was tried at the face.", "The surface stress is rough: in our test on one face of a metal, it went from 0.8 to 1.9 N/m with the mesh and the thickness.", "The moments are sizes, for each element's outermost atoms, however deep those lie. Each is within a sphere whose radius is about 0.4 of its atom's shortest bond, so a change in that bond at the face changes the value by that alone.", "The cut breaks 62.2 Co–Co (2.46 to 2.47 Å) bonds per nm², for the two new faces together.", "The slab is bare and stoichiometric. A learned potential (PET-OMat) chose its cut and starting positions, from which r²SCAN relaxed it. A reconstruction may have been missed, and no other thickness was tried.", "The remaining notes are on the crystal's structure and ground state.", "A real form can lie above another if it is made at high pressure or temperature. DFT can also misrank two forms, as r²SCAN puts rutile above anatase, and hcp Co above bcc.", "r²SCAN can give a metal moments that are too large, or that the real one lacks, and can choose the wrong order."], "structure": {"cell": {"a": 2.471, "c": 4.018}, "sites": [["Co", "2c", "1/3", "2/3", 0.25]], "relaxed_in": "r²SCAN", "starting_structure": "a measured one from the Crystallography Open Database", "slab": {"atoms": 14, "thickness_A": 13.2, "surface_cell": {"a": 2.47, "b": 4.72, "gamma": 74.8}}}, "values": {"surface_energy_J_per_m2": 2.49, "work_function_eV": 4.68, "tensile_surface_stress_averaged_over_directions_N_per_m": 1.8, "outer_atoms_move_out_from_slab_middle_A": {"Co": -0.03}, "moment_within_spheres_of_topmost_atoms_μB": {"Co": 2.06}, "their_moment_within_spheres_in_the_crystal_μB": {"Co": 1.89}}, "measured": ["The measured work function is 5 ± 0.1 eV, at room temperature, by photoelectric yield, on a polycrystalline film (Eastman, Physical Review B, 1970).", "The measured work function is 5.1 ± 0.1 eV, on the (0001) face, at room temperature, by photoemission, on a single crystal (Greuter et al., Physical Review B, 1983).", "A measured value depends on the face, and on how clean and flat the surface was.", "Measured on Co (β (HCP), P63/mmc): mean surface energy 2.1 J/m².", "Measured on Co (hcp, P63/mmc): work function 5 eV.", "Measured on Co (P63/mmc): work function 5 eV (approximate mid-value of reported values)."], "ground_state": {"method": "r²SCAN", "program": "dft", "energy_above_hull_meV_per_atom": 34, "magnetic_order": "ferromagnetic"}, "notes_on_the_results": {"notes": ["The remaining notes are on the crystal's structure and ground state.", "The crystal lies 34 meV per atom above another structure of this formula, one from the Materials Project in space group Im-3m."]}, "run_times": {"this_property": ["The learned potential PET-OMat, screening and relaxations of candidate slabs, 3 runs (at most 96 atoms): from 19 s (1 face) to 44 s (12 faces) on 16 vCPUs, summing to 84 s.", "r²SCAN relaxation in a fixed cell, 3 runs (spin-polarised, cell with vacuum): from 50 s (8 atoms, 225 k-points, 5 steps) to 5.1 min (14 atoms, 135 k-points, 4 steps) on 16 vCPUs, summing to 11 min.", "r²SCAN single point, 4 runs (spin-polarised): from 44 s (2 atoms, 8,228 k-points) to 3.3 min (2 atoms, 9,548 k-points) on 4 vCPUs (Intel Xeon), summing to 8.6 min.", "r²SCAN single point, 2 runs (14 atoms, spin-polarised, cell with vacuum): 1.7 min (308 k-points) and 1.8 min (264 k-points) on 16 vCPUs (AMD EPYC).", "Together these used 4.8 vCPU-hours.", "These runs were for 3 cuts of its faces together."]}}